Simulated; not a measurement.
{"formula": "C13H14BrNO", "space_group": "P-1", "property": "refractive index and optical absorption", "method": {"name": "r²SCAN+rVV10 by independent particles, moved to HSE06's gap, without excitons, local fields, phonons or spin–orbit coupling", "program": "dft", "known_error": "In our tests on three crystals of molecules or rare-gas atoms the refractive index was 6 to 9% too high, partly because their relaxed cells are denser than the measured ones."}, "notes": ["Local fields, which are strong in a molecule or a molecular ion, would lower the index most along its bonds, and can halve the birefringence, though they hardly changed a carbonate's.", "The onsets rest on HSE06's gap, which is too narrow in such crystals, and leave out excitons, which lower a real edge and so take back much of that error, or reverse it. In our two tests, that gap lay 0.3 and 0.4 eV above the measured edge of absorption.", "Coordinates of k are in the reciprocal axes of the conventional cell.", "The remaining notes are on the crystal's structure and ground state.", "In a crystal of molecules, the gap in r²SCAN+rVV10 was typically 35 to 45% narrower than by G₀W₀ in our tests."], "caution": "Some of these results are doubtful; see the notes after them.", "values": {"refractive_index_at_long_wavelengths": 1.8, "electronic_permittivity": 3.24, "refractive_index_at_589_nm": 1.87, "refractive_index_at_589_nm_by_polarisation": {"nearly perpendicular to the ac plane": 1.59, "at 31° from a": 1.83, "at 21° from c": 2.15}, "birefringence_at_long_wavelengths": 0.45, "birefringence_at_589_nm": 0.562, "abbe_number": 13, "onset_of_direct_absorption_at_1_per_μm_eV": 3.58, "onset_above_band_gap_eV": 0.03, "onset_of_direct_absorption_at_10_per_μm_eV": 3.66, "direct_absorption_at_589_nm_per_μm": 0, "efficiency_of_an_ideal_solar_cell_0.5_μm_thick_by_direct_absorption_percent": 0.9}, "structure": {"cell": {"a": 6.832, "b": 7.397, "c": 12.062, "alpha": 99.2, "beta": 99.67, "gamma": 103.11}, "sites": [["C", "2i", 0.044, 0.2102, 0.2931], ["C", "2i", 0.0733, 0.7621, 0.8188], ["C", "2i", 0.1776, 0.0761, 0.268], ["C", "2i", 0.2348, 0.2247, 0.0984], ["C", "2i", 0.259, 0.3112, 0.9106], ["C", "2i", 0.2536, 0.285, 0.7015], ["C", "2i", 0.3321, 0.1601, 0.2006], ["C", "2i", 0.3261, 0.6806, 0.2644], ["C", "2i", 0.3362, 0.2446, 0.0079], ["C", "2i", 0.3454, 0.2743, 0.6073], ["C", "2i", 0.3671, 0.306, 0.8128], ["C", "2i", 0.4218, 0.6763, 0.1716], ["C", "2i", 0.4447, 0.7091, 0.3739], ["H", "2i", 0.0073, 0.3226, 0.0289], ["H", "2i", 0.0667, 0.8471, 0.6574], ["H", "2i", 0.0812, 0.9395, 0.2171], ["H", "2i", 0.0903, 0.2744, 0.6883], ["H", "2i", 0.1381, 0.6401, 0.8057], ["H", "2i", 0.1401, 0.347, 0.3442], ["H", "2i", 0.2007, 0.8887, 0.8573], ["H", "2i", 0.1613, 0.6609, 0.2488], ["H", "2i", 0.2586, 0.0488, 0.3472], ["H", "2i", 0.2552, 0.2547, 0.5214], ["H", "2i", 0.3272, 0.6513, 0.0861], ["H", "2i", 0.4186, 0.0602, 0.1726], ["H", "2i", 0.4457, 0.2857, 0.2557], ["H", "2i", 0.4775, 0.2007, 0.0131], ["O", "2i", 0.0975, 0.3686, 0.8997], ["N", "2i", 0.0567, 0.2681, 0.0981], ["Br", "2i", 0.3131, 0.725, 0.5011]], "relaxed_in": "r²SCAN+rVV10", "starting_structure": "a measured one from the Crystallography Open Database"}, "ground_state": {"method": "r²SCAN+rVV10", "program": "dft", "energy_above_hull_meV_per_atom": 197, "magnetic_order": "none"}, "notes_on_the_results": {"notes": ["Every transition is moved up by 0.74 eV, which makes the least direct gap 3.56 eV, as in HSE06. That is also its band gap, to within 0.02 eV.", "The transition across r²SCAN+rVV10's least direct gap, at the zone-boundary point k = (0, 0, 0.5), is forbidden or nearly so: its Kane energy 2|p|²/m is under 0.01 eV. The first transition at that point whose mean Kane energy is 1 eV or more lies 0.16 eV higher.", "Some polarisation reaches 1 per μm at 3.56 eV, but from 4.04 to 4.20 eV none does, and only at 4.53 eV do they all. The first polarisation lies at 4° from c and the last at 14° from b, 86° apart. In between, the strongest absorption falls back to 0.00 per μm, at 4.10 eV.", "Up to 11 eV, the mean ε₂, smoothed by 0.1 eV, has 7 peaks, of which the lowest in energy and the most prominent are 5.8 at 3.8 eV, 2.5 at 4.8 eV, 3.2 at 6.2 eV and 2.7 at 8.9 eV.", "A weaker band lies below the main absorption, and the onset at 1 per μm may be either's."]}, "run_times": {"this_property": ["HSE06 single point with band energies (60 atoms, 18 k-points, bands at 9 k-points): 28 s on 32 vCPUs (Intel Xeon).", "r²SCAN+rVV10 single point with independent-particle optics (60 atoms, 40 k-points, 20-point k-mesh for the optics, 225 bands, k·p interpolation between the k-points): 65 s on 16 vCPUs (Intel Xeon).", "r²SCAN+rVV10 single point with independent-particle optics (60 atoms, 40 k-points, 1 k-point for the optics, 83 empty bands): 43 s on 16 vCPUs (Intel Xeon).", "Together these used 44 vCPU-minutes."]}}